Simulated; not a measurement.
{"reaction": "YCp3 + H2O → YCp2(OH) + CpH", "what": "Exchange of Cp in tris(cyclopentadienyl)yttrium with H2O, in the gas", "ligands": {"Cp": "cyclopentadienyl", "OH": "hydroxo"}, "about": "Each species is calculated as one uncharged molecule in vacuum, in its lowest form found, whatever its form in a real solid, liquid or vapour. Molecules are chosen to fill series, and some have never been made.", "series": ["Exchange of Cp in MCp3 with H2O, in the gas", "Exchange of X in YX3 with H2O, in the gas", "Exchange of Cp in YCp3 with a co-reactant, in the gas"], "method": {"program": "The DFT code, in Gaussian basis sets, with all electrons and scalar relativity (X2C).", "structures": "Shapes, conformers and spins were searched with the learned potential OrbMol-v2. The lowest few of each spin were then relaxed in PBE0-D3(BJ), which also gave the harmonic vibrations. That used x2c-TZVPPall on C and H, and the energies' basis on other atoms.", "energies": "Single points on those structures, each with a search for lower electronic states, in x2c-TZVPPall (quadruple zeta from K on) with added diffuse functions, and with no counterpoise correction. Open shells are unrestricted, and so is a singlet where that lowers it. Each species has the spin that is lowest in ωB97M-V, which is the main method. ωB97M(2) is a double hybrid.", "CCSD(T)": "On restricted Hartree–Fock orbitals, in x2c-TZVPPall, plus MP2's change on going to x2c-QZVPPall with added diffuse functions. Hf to Hg instead have cc-pwCVTZ-PP and cc-pwCVQZ-PP, with core potentials. The valence is correlated, with any shells just under it, and the rest is frozen. It isn't extrapolated to a complete basis.", "thermal_terms": "An ideal gas at 1 bar, of rigid rotors with PBE0-D3(BJ)'s unscaled harmonic vibrations. The entropy of modes under about 100 cm⁻¹ is damped by Grimme's formula. Only one conformer counts, so entropies and free energies of floppy molecules are rough. All the methods share these terms, and the spin–orbit shift.", "charges_and_bond_orders": "Intrinsic charges and spin populations come from the DFT code's own form of intrinsic atomic orbitals, and bond orders are Wiberg–Mayer indices in similar orbitals.", "spin_orbit_coupling": "Its shift is that of self-consistent two-component PBE0, in a triple-zeta basis with spin–orbit core potentials on heavy atoms. A light degenerate radical has its first-order lowering instead, and a free F, Cl or Br atom has its hydride's shift plus that lowering (an atom's from the DFT code's built-in PBE atom)."}, "check_against_measurements": "This reaction counts as unchecked, as the check had too few cases like it. On 30 measured exchange enthalpies (nearly all the mean, per ligand, of replacing all of a centre's halides, methyls or hydrides with HF or water), ωB97M-V is off by a mean of 5 kJ/mol (11%), and passes the marks that were set beforehand.", "check_of_the_search": "Of 139 random reactions that were searched again, with 2.5 times the effort and other random starts, 0 of 263 species and 2 of 32 saddles came out over 4 kJ/mol lower. The largest fall in a barrier was 41 kJ/mol (13%). The reaction enthalpies moved by a mean of 0.1 kJ/mol (0.04%). That leaves out 1 whose repeat hadn't ended.", "products_less_reactants": {"enthalpy_at_298_K_kJ_per_mol": {"ωB97M-V": 24.3, "PBE0-D3(BJ)": 25.2, "r²SCAN-D4": 19.3, "ωB97M(2)": 27.2, "CCSD(T)": 25.0}, "agreement": "The 5 values agree on its sign. They span 8 kJ/mol, or 32% of ωB97M-V's.", "its_parts_kJ_per_mol": {"ωB97M-V electronic energy": 28.9, "spin–orbit shift": 0.0, "PBE0-D3(BJ) zero-point energy": -2.8, "heating to 298 K": -1.8}, "PBE0-D3(BJ)_entropy_at_298_K_J_per_mol_K": 72, "ωB97M-V_Gibbs_energy_at_1_bar_kJ_per_mol": {"298 K": 3, "500 K": -11, "700 K": -26}, "D3(BJ)_dispersion's_part_of_PBE0's_value_kJ_per_mol": 18.8}, "barrier": {"path": "One step, in the reactant's spin, in which one molecule of the co-reactant binds to the centre, and passes a hydrogen to the leaving ligand's donor atom. No other mechanism was searched, and one may be faster. Any complex of the two reactants isn't calculated here. Where a Lewis acid meets a base such as NH3 or H2O, the barrier from their complex can be higher by 100 kJ/mol or more.", "search": "It's the lowest found in 32 tries with the learned potential OrbMol-v2, refined in PBE0-D3(BJ). Only the potential's own saddle, which lies close by, was followed downhill to both sides.", "check_against_measurements": "This kind of step is unchecked, as the check had no such case. A check on 9 measured activation energies (of β-hydride elimination from alkyls of B, Al and Ga, and of the decay of SiH4, Si2H6 and GeH4) missed its marks, as only 5 gave a saddle in PBE0. With ωB97M-V added for such saddles, 9 of the same cases give one, and ωB97M-V is off by a mean of 10 kJ/mol (6.3%), and most on Si2H6, whose saddle lies under its products. Its changes between like molecules are 83% off, and too few are clear for a verdict.", "notes": ["In enthalpy the saddle lies below the separate products, so parting those takes more than this barrier."], "from_the_separate_reactants_to_the_saddle_without_tunnelling": {"enthalpy_at_298_K_kJ_per_mol": {"ωB97M-V": 15.5, "PBE0-D3(BJ)": 5.9, "r²SCAN-D4": -6.8, "ωB97M(2)": 18.4, "CCSD(T)": 18.1}, "agreement": "The 5 values disagree on its sign. They span 25 kJ/mol, or 162% of ωB97M-V's.", "its_parts_kJ_per_mol": {"ωB97M-V electronic energy": 27.4, "spin–orbit shift": 0.0, "PBE0-D3(BJ) zero-point energy": -7.7, "heating to 298 K": -4.2}, "PBE0-D3(BJ)_entropy_at_298_K_J_per_mol_K": -133, "ωB97M-V_Gibbs_energy_at_1_bar_kJ_per_mol": {"298 K": 55, "500 K": 84, "700 K": 112}, "D3(BJ)_dispersion's_part_of_PBE0's_value_kJ_per_mol": -9.7}, "saddle_in_PBE0-D3(BJ)": {"imaginary_wavenumber_cm⁻¹": 988, "breaking": [{"bond": "O–H", "length_Å": 1.362, "order": 0.31}, {"bond": "Y–C", "length_Å": 3.65, "order": 0.0}], "forming": [{"bond": "C–H", "length_Å": 1.311, "order": 0.47}, {"bond": "Y–O", "length_Å": 2.19, "order": 0.58}], "moving_hydrogen's_intrinsic_charge_e": 0.3, "centre's_intrinsic_charge_e": 1.3, "atoms_Å": "Y 0.000 0.000 0.000; C 0.546 1.372 2.194; C -0.522 2.047 1.567; C -0.039 2.607 0.367; C 1.325 2.271 0.250; C 1.687 1.509 1.381; H 0.497 0.850 3.138; H -1.526 2.140 1.953; H -0.611 3.197 -0.333; H 1.983 2.560 -0.556; H 2.662 1.090 1.577; C -1.464 -0.699 -2.106; C -1.972 0.547 -1.683; C -2.577 0.362 -0.423; C -2.434 -0.995 -0.067; C -1.748 -1.651 -1.108; H -0.957 -0.888 -3.041; H -1.930 1.473 -2.237; H -3.075 1.122 0.158; H -2.791 -1.456 0.843; H -1.476 -2.695 -1.124; C 2.469 -2.591 -0.716; C 3.481 -1.624 -0.341; C 3.194 -0.433 -0.948; C 2.048 -0.622 -1.797; C 1.665 -1.947 -1.723; H 2.618 -3.663 -0.677; H 4.265 -1.798 0.382; H 3.719 0.500 -0.808; H 1.633 0.120 -2.473; H 0.861 -2.416 -2.270; O 0.729 -1.746 1.102; H 1.628 -2.310 0.250; H 1.142 -1.695 1.964"}}, "rates": {"method": "Transition-state theory for this one path, with no tunnelling or recrossing, for a free precursor molecule in 100 Pa of the co-reactant. It's capped where the step or its reverse would outrun the collisions of hard spheres 5 Å across. Where the two bind by over about 90 kJ/mol, most of the precursor can be held as their complex, and reacts more slowly than this. It's the forward rate alone, in the high-pressure limit, so a small molecule at a reactor's pressure can be far slower, and a surface far faster. The rates aren't checked against measurements, and an error of 10 kJ/mol changes one 8-fold at 300 °C. The methods share their entropies, whose error can be tenfold too, and isn't in the spread.", "200 °C": {"log10_of_the_rate_per_s": {"ωB97M-V": 1.2, "PBE0-D3(BJ)": 2.3, "r²SCAN-D4": 3.7, "ωB97M(2)": 0.9, "CCSD(T)": 0.9}, "spread_across_methods_in_powers_of_ten": 2.8, "in_ωB97M-V": {"set_by": "the saddle", "ΔH_kJ_per_mol": 16, "log10_of_the_prefactor_of_exp(−ΔH/RT)_per_s": 3.0}}, "300 °C": {"log10_of_the_rate_per_s": {"ωB97M-V": 1.5, "PBE0-D3(BJ)": 2.4, "r²SCAN-D4": 3.6, "ωB97M(2)": 1.3, "CCSD(T)": 1.3}, "spread_across_methods_in_powers_of_ten": 2.3, "in_ωB97M-V": {"set_by": "the saddle", "ΔH_kJ_per_mol": 17, "log10_of_the_prefactor_of_exp(−ΔH/RT)_per_s": 3.1}}, "400 °C": {"log10_of_the_rate_per_s": {"ωB97M-V": 1.8, "PBE0-D3(BJ)": 2.5, "r²SCAN-D4": 3.5, "ωB97M(2)": 1.6, "CCSD(T)": 1.6}, "spread_across_methods_in_powers_of_ten": 2.0, "in_ωB97M-V": {"set_by": "the saddle", "ΔH_kJ_per_mol": 18, "log10_of_the_prefactor_of_exp(−ΔH/RT)_per_s": 3.2}}}, "species": [{"species": "YCp3", "name": "tris(cyclopentadienyl)yttrium", "formula": "C15H15Y", "spin": "singlet", "starts_relaxed": {"by the learned potential": 32, "by DFT, until clearly higher": 1}, "in_PBE0-D3(BJ)": {"bonds_to_the_centre": [{"ligand": "Cp", "count": 3, "binds": "by 5 of its 5 possible donor atoms", "distances_Å": {"Y–C": [2.656, 2.656, 2.673, 2.674, 2.71]}, "sum_of_those_bonds'_orders": 0.99, "ligand's_intrinsic_charge_e": -0.42}], "angles_degrees": {"Cp–Y–Cp": [120]}, "centre's_charge_e": {"intrinsic": 1.26, "Bader": 1.95}, "dipole_moment_D": 0.0, "highest_filled_level_eV": -5.59, "orbital_gap_eV": 4.24, "zero_point_energy_kJ_per_mol": 661.1, "entropy_at_298_K_J_per_mol_K": 484, "strongest_harmonic_infrared_bands_[cm⁻¹,km/mol]": [[229, 22], [281, 79], [793, 476], [804, 174], [1041, 89]], "atoms_Å": "Y 0.000 0.000 0.000; C 0.052 1.535 2.188; C -0.805 2.228 1.315; C -0.048 2.664 0.214; C 1.295 2.279 0.428; C 1.357 1.582 1.646; H -0.228 1.089 3.132; H -1.864 2.375 1.453; H -0.419 3.237 -0.625; H 2.125 2.491 -0.228; H 2.243 1.162 2.096; C -2.144 -0.526 -1.505; C -2.591 0.342 -0.482; C -2.529 -0.355 0.735; C -2.044 -1.657 0.468; C -1.835 -1.766 -0.918; H -2.096 -0.293 -2.560; H -2.926 1.358 -0.619; H -2.809 0.028 1.704; H -1.906 -2.444 1.195; H -1.474 -2.639 -1.436; C 1.263 -2.271 -0.556; C 2.141 -1.571 0.303; C 2.639 -0.459 -0.398; C 2.040 -0.441 -1.670; C 1.200 -1.574 -1.773; H 0.740 -3.185 -0.316; H 2.419 -1.867 1.305; H 3.338 0.268 -0.017; H 2.227 0.284 -2.449; H 0.621 -1.854 -2.639"}}, {"species": "H2O", "name": "water", "formula": "H2O", "smiles": "O", "spin": "singlet"}, {"species": "YCp2(OH)", "name": "bis(cyclopentadienyl)(hydroxo)yttrium", "formula": "C10H11OY", "spin": "singlet", "starts_relaxed": {"by the learned potential": 32, "by DFT, until clearly higher": 1}, "in_PBE0-D3(BJ)": {"bonds_to_the_centre": [{"ligand": "Cp", "count": 2, "binds": "by 5 of its 5 possible donor atoms", "distances_Å": {"Y–C": [2.633, 2.64, 2.64, 2.643, 2.657]}, "sum_of_those_bonds'_orders": 0.97, "ligand's_intrinsic_charge_e": -0.44}, {"ligand": "OH", "count": 1, "distances_Å": {"Y–O": 2.019}, "bond_order": 0.97, "relaxed_force_constant_N_per_m": 293, "ligand's_intrinsic_charge_e": -0.44}], "angles_degrees": {"Cp–Y–Cp": [130], "Cp–Y–O": [115]}, "centre's_charge_e": {"intrinsic": 1.32, "Bader": 2.06}, "dipole_moment_D": 0.28, "highest_filled_level_eV": -6.27, "orbital_gap_eV": 5.08, "zero_point_energy_kJ_per_mol": 471.3, "entropy_at_298_K_J_per_mol_K": 471, "strongest_harmonic_infrared_bands_[cm⁻¹,km/mol]": [[183, 111], [394, 105], [592, 153], [793, 394], [4018, 119]], "atoms_Å": "Y 0.000 0.000 0.000; C -0.624 -1.367 -2.163; C 0.682 -0.897 -2.388; C 0.622 0.508 -2.515; C -0.727 0.903 -2.391; C -1.498 -0.252 -2.163; H -0.910 -2.400 -2.027; H 1.575 -1.502 -2.426; H 1.459 1.163 -2.714; H -1.100 1.913 -2.455; H -2.571 -0.285 -2.040; C 0.158 1.794 1.920; C -0.496 2.452 0.850; C -1.766 1.866 0.692; C -1.890 0.834 1.646; C -0.705 0.801 2.413; H 1.145 2.020 2.298; H -0.104 3.281 0.278; H -2.510 2.150 -0.036; H -2.759 0.207 1.792; H -0.487 0.117 3.220; O 1.264 -1.339 0.827; H 1.852 -1.977 1.215"}}, {"species": "CpH", "name": "cyclopentadiene", "formula": "C5H6", "smiles": "C1=CCC=C1", "spin": "singlet"}], "run_times": ["search over shapes, conformers and spins, with the learned potential OrbMol-v2, 4 runs (3 to 31 atoms): 13 to 193 s each on 4 vCPUs (AMD EPYC, Intel Xeon).", "PBE0-D3(BJ) relaxations and vibrations, in the DFT code, 2 runs (23 to 31 atoms): 130 to 228 s each on 16 vCPUs (AMD EPYC).", "single points in four functionals, with PBE0's charges and bond orders, in the DFT code, 3 runs (23 to 34 atoms): 85 to 201 s each on 16 vCPUs (AMD EPYC).", "PBE0-D3(BJ) relaxations and vibrations, in the DFT code, 2 runs (3 to 11 atoms): 7 to 23 s each on 4 vCPUs (AMD EPYC).", "single points in four functionals, with PBE0's charges and bond orders, in the DFT code, 2 runs (3 to 11 atoms): 13 to 40 s each on 4 vCPUs (AMD EPYC).", "PBE0 single points without and with spin–orbit coupling, in the DFT code, 2 runs (31 to 34 atoms): 18 to 23 s each on 16 vCPUs (AMD EPYC).", "CCSD(T) in a triple-zeta basis, and MP2 in a quadruple-zeta one, in the DFT code, 2 runs (31 to 34 atoms): 89 to 110 s each on one H200.", "PBE0 single points without and with spin–orbit coupling, in the DFT code, 2 runs (3 to 11 atoms): 3 to 6 s each on 4 vCPUs (AMD EPYC).", "CCSD(T) in a triple-zeta basis, and MP2 in a quadruple-zeta one, in the DFT code (3 atoms): 3 s on 4 vCPUs (AMD EPYC).", "PBE0 single points without and with spin–orbit coupling, in the DFT code (23 atoms): 16 s on 8 vCPUs (AMD EPYC).", "CCSD(T) in a triple-zeta basis, and MP2 in a quadruple-zeta one, in the DFT code (23 atoms): 35 s on one H100.", "CCSD(T) in a triple-zeta basis, and MP2 in a quadruple-zeta one, in the DFT code (11 atoms): 24 s on 8 vCPUs (AMD EPYC).", "search for the saddle point, with the learned potential OrbMol-v2 (34 atoms): 1,645 s on 4 vCPUs (AMD EPYC).", "PBE0-D3(BJ) saddle search and vibrations, in the DFT code (34 atoms): 263 s on 16 vCPUs (AMD EPYC)."]}